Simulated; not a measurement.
{"material": "amorphous Ge₅₄Si₂₆Ti₂₀ oxide", "family": "optical oxide films and glasses", "design": {"base": "Ge", "second": "Ti", "second_percent": 20, "third": "Si", "third_percent": 26, "fourth": null, "fourth_percent": 0}, "nominal_atomic_percent": {"Ge": 18.0, "O": 66.67, "Si": 8.67, "Ti": 6.67}, "method": "One cell of this glass, which learned potentials quenched from the melt and DFT then relaxed. One cell's values scatter about the glass's. Springs kept the hot anions from pairing. So fast a quench leaves more disorder than a real glass has, and the composition may really crystallise or unmix. VASP then calculated the cells in r²SCAN+rVV10 at one k-point, without spin. A cell counts as relaxed if no force is over 0.15 eV/Å. A learned potential proposes how the ions follow a strain or a field, and directions in which it slides are pinned. That can leave one cell's modulus a fifth too high. The moduli are Voigt's averages, an upper bound. Neighbours are counted within 1.32 times the cation's usual distance to its three nearest anions, and their means are over the cations. The mean bond length averages each kind of bond's median. The formation energy is from the elements' crystals and molecules, whose runs had their own cutoff and k-meshes, with no correction. The electrons' responses are plain r²SCAN's. The spectrum is of independent electrons on a finer mesh, with the empty bands raised by HSE06's shift. Tauc's line is fitted where α is 30,000 to 200,000 per cm, and no gap is given where it ends well below the cells' lowest transitions. The index is at 633 nm, from ε∞ in a finite field, with that spectrum's dispersion.", "check_against_measurements": {"summary": "Against measurements on dense films and bulk glasses of oxides and oxynitrides, this method's mean error, and its root-mean-square error in a change, were: density 1% low and 5% (45 cases); Young's modulus 18% low and 21% (29 cases); index 1% high and 3% (34 cases); dielectric constant κ 3% low and 37% (76 cases); Tauc gap 13% low and 23% (31 cases, and 1 with no value). Over amorphous materials of all sorts, they were 1% high and 2% for 50 bond lengths, and 1% high and 13% for 53 coordination numbers. No formation energy or thermal conductivity was compared.", "properties": {"density": {"bar": "met", "least_change_taken_as_resolved": "12%"}, "Young's modulus": {"bar": "missed, with an error in a change of 21% (23% among films), against a bar of 11% and 64% for predicting no change", "least_change_taken_as_resolved": "26%"}, "refractive index": {"bar": "missed, with an error in a change of 4.1% among films, against a bar of 3.5% and 19% for predicting no change", "least_change_taken_as_resolved": "7%"}, "dielectric constant κ": {"bar": "missed, with an error in a change of 37% (45% among films), against a bar of 15% and 90% for predicting no change", "least_change_taken_as_resolved": "57%"}, "Tauc gap": {"bar": "missed, with an error in a change of 23%, against a bar of 9% and 39% for predicting no change", "least_change_taken_as_resolved": "26%"}, "mean bond length": {"bar": "missed, with an error in a change of 2.7% among films, against a bar of 2% and 22% for predicting no change", "least_change_taken_as_resolved": "4%"}, "mean coordination number": {"bar": "missed, with an error in a change of 13% (15% among films), against a bar of 10% and 69% for predicting no change", "least_change_taken_as_resolved": "17%"}}}, "atoms_in_the_cell": {"Ge": 18, "O": 66, "Si": 9, "Ti": 6}, "density_g_per_cm3": 3.076, "youngs_modulus_gpa": 46.073, "mean_coordination": 4.152, "mean_bond_length_angstrom": 1.733, "formation_energy_ev_per_atom": -2.314, "static_dielectric_constant": 6.215, "refractive_index": 1.641, "tauc_gap_ev": 4.821, "bulk_modulus_gpa": 30.35, "shear_modulus_gpa": 18.474, "electronic_dielectric_constant": 2.629, "hse06_gap_between_levels_at_gamma_ev": 4.745, "failures": [], "structure_from_the_learned_potential": {"cubic_cell_side_angstrom": 11.619, "positions_angstrom": {"Ge": [[4.981, 2.575, 9.858], [10.81, 0.251, 11.397], [10.493, 5.987, 6.562], [0.795, 8.431, 5.863], [3.318, 7.313, 10.056], [6.435, 4.117, 3.242], [5.787, 4.894, 0.336], [4.942, 5.185, 8.482], [1.325, 4.059, 1.883], [6.112, 7.841, 4.051], [11.223, 9.494, 9.368], [1.652, 1.711, 3.738], [3.492, 11.055, 2.911], [1.192, 5.008, 11.017], [6.95, 9.429, 6.245], [9.28, 2.103, 9.201], [4.652, 1.744, 4.61], [3.801, 5.677, 2.574]], "O": [[8.646, 6.138, 9.849], [0.755, 0.958, 5.008], [4.638, 7.559, 4.915], [6.757, 4.071, 1.542], [0.992, 9.535, 1.77], [10.188, 6.964, 0.214], [4.735, 0.158, 3.881], [1.375, 3.768, 9.479], [11.099, 5.209, 9.988], [8.623, 9.325, 6.654], [4.099, 10.32, 1.479], [5.799, 8.49, 7.118], [2.491, 4.621, 3.036], [6.514, 6.448, 0.091], [6.918, 11.126, 6.862], [3.698, 1.989, 10.864], [5.992, 3.752, 10.667], [8.565, 1.047, 8.076], [10.191, 8.85, 2.141], [0.112, 4.924, 7.295], [1.286, 9.604, 9.032], [8.362, 3.583, 9.311], [4.145, 5.988, 7.187], [0.731, 7.878, 4.193], [3.359, 8.227, 11.547], [5.818, 1.247, 9.124], [5.901, 7.73, 2.321], [3.077, 7.229, 2.479], [7.957, 4.492, 3.984], [2.387, 8.117, 6.413], [2.261, 0.618, 2.506], [5.099, 1.694, 6.28], [2.81, 9.773, 3.874], [0.591, 2.793, 2.827], [6.656, 5.309, 8.233], [1.888, 3.554, 0.242], [10.819, 2.758, 8.616], [5.916, 2.566, 3.758], [4.103, 10.923, 7.598], [0.489, 5.378, 1.043], [4.166, 5.133, 0.943], [10.024, 5.8, 4.904], [10.299, 10.54, 8.35], [11.154, 7.578, 6.74], [1.792, 6.435, 10.239], [9.107, 6.465, 2.548], [4.501, 6.005, 9.978], [6.594, 9.465, 4.526], [3.849, 10.57, 10.486], [2.209, 0.653, 9.037], [10.674, 7.826, 9.4], [7.548, 6.974, 4.628], [0.681, 1.139, 11.22], [5.802, 9.05, 11.605], [10.852, 10.179, 10.931], [8.078, 8.328, 0.907], [10.614, 11.504, 1.466], [10.036, 0.111, 5.807], [5.192, 5.33, 3.593], [3.604, 8.407, 8.736], [9.111, 5.397, 7.435], [11.186, 10.593, 3.726], [0.514, 10.137, 6.087], [3.049, 2.435, 4.509], [4.338, 3.549, 8.535], [9.55, 1.294, 10.745]], "Si": [[8.664, 5.959, 4.025], [8.161, 5.076, 8.71], [11.599, 4.146, 8.694], [11.149, 10.141, 2.19], [10.114, 6.618, 10.283], [11.429, 11.262, 5.149], [4.269, 9.577, 0.069], [9.415, 7.635, 1.472], [6.545, 7.888, 0.829]], "Ti": [[5.476, 0.455, 7.516], [2.921, 10.457, 8.94], [1.979, 1.916, 10.242], [1.903, 8.496, 2.983], [9.068, 11.088, 7.183], [4.141, 7.728, 6.709]]}}, "structure_relaxed_by_dft": {"cubic_cell_side_angstrom": 11.615, "positions_angstrom": {"Ge": [[4.979, 2.566, 9.85], [10.812, 0.248, 11.389], [10.494, 6.001, 6.565], [0.802, 8.447, 5.861], [3.307, 7.309, 10.048], [6.448, 4.113, 3.234], [5.772, 4.902, 0.322], [4.929, 5.179, 8.467], [1.328, 4.064, 1.889], [6.107, 7.825, 4.055], [11.227, 9.475, 9.361], [1.638, 1.724, 3.751], [3.468, 11.043, 2.924], [1.206, 5.0, 11.012], [6.958, 9.404, 6.26], [9.273, 2.101, 9.195], [4.65, 1.74, 4.617], [3.807, 5.677, 2.579]], "O": [[8.633, 6.126, 9.863], [0.743, 0.973, 5.028], [4.624, 7.558, 4.916], [6.74, 4.068, 1.527], [1.005, 9.552, 1.762], [10.195, 6.957, 0.219], [4.719, 0.146, 3.894], [1.384, 3.766, 9.47], [11.093, 5.203, 9.982], [8.636, 9.305, 6.688], [4.066, 10.327, 1.475], [5.807, 8.468, 7.142], [2.495, 4.623, 3.053], [6.498, 6.46, 0.084], [6.92, 11.107, 6.856], [3.691, 1.988, 10.86], [5.985, 3.764, 10.638], [8.54, 1.036, 8.084], [10.201, 8.852, 2.136], [0.105, 4.928, 7.294], [1.299, 9.569, 9.026], [8.357, 3.584, 9.285], [4.12, 5.986, 7.177], [0.732, 7.882, 4.193], [3.345, 8.231, 11.538], [5.811, 1.225, 9.128], [5.904, 7.74, 2.32], [3.103, 7.24, 2.474], [7.978, 4.484, 3.968], [2.389, 8.144, 6.425], [2.236, 0.613, 2.521], [5.098, 1.68, 6.292], [2.799, 9.752, 3.888], [0.577, 2.806, 2.842], [6.643, 5.317, 8.219], [1.881, 3.54, 0.25], [10.818, 2.749, 8.612], [5.912, 2.569, 3.77], [4.113, 10.882, 7.563], [0.52, 5.407, 1.044], [4.147, 5.132, 0.938], [10.029, 5.816, 4.904], [10.332, 10.548, 8.339], [11.163, 7.594, 6.749], [1.779, 6.438, 10.222], [9.092, 6.481, 2.549], [4.485, 5.99, 9.973], [6.604, 9.451, 4.537], [3.85, 10.569, 10.464], [2.224, 0.642, 8.994], [10.658, 7.813, 9.391], [7.538, 6.953, 4.644], [0.691, 1.132, 11.191], [5.79, 9.06, 11.606], [10.863, 10.167, 10.925], [8.081, 8.329, 0.893], [10.626, 11.508, 1.468], [10.011, 0.107, 5.805], [5.215, 5.348, 3.591], [3.623, 8.403, 8.732], [9.103, 5.436, 7.44], [11.19, 10.591, 3.735], [0.523, 10.153, 6.098], [3.046, 2.433, 4.526], [4.326, 3.536, 8.521], [9.551, 1.297, 10.743]], "Si": [[8.667, 5.958, 4.025], [8.148, 5.085, 8.704], [11.6, 4.141, 8.69], [11.156, 10.147, 2.195], [10.105, 6.606, 10.284], [11.419, 11.269, 5.159], [4.254, 9.581, 0.068], [9.418, 7.64, 1.469], [6.543, 7.897, 0.826]], "Ti": [[5.481, 0.432, 7.517], [2.931, 10.439, 8.914], [1.985, 1.897, 10.205], [1.898, 8.485, 2.967], [9.068, 11.081, 7.194], [4.14, 7.733, 6.71]]}}, "run_times": ["melt and quench on the learned potential PET-MAD-S 1.6 (with VASP's single points, to correct its pressure), 6 runs (99 to 102 atoms): 3,785 to 10,207 s each on 4 vCPUs (AMD EPYC, Intel Xeon).", "r²SCAN+rVV10 relaxation in VASP, 6 runs (99 to 102 atoms): 848 to 2,842 s each on 16 vCPUs (AMD EPYC, Intel Xeon).", "r²SCAN response to a field in VASP, 4 runs (99 to 102 atoms): 1,240 to 4,559 s each on 16 vCPUs (AMD EPYC, Intel Xeon).", "r²SCAN response to a field in VASP (again, by damped steps, as the Born charges had missed their sum rule), 3 runs (99 to 102 atoms): 1,809 to 4,408 s each on 16 vCPUs (AMD EPYC, Intel Xeon).", "r²SCAN+rVV10 force constants in VASP, 4 runs (99 to 102 atoms): 1,253 to 2,084 s each on 16 vCPUs (AMD EPYC, Intel Xeon).", "r²SCAN+rVV10 elastic constants in VASP, 6 runs (99 to 102 atoms): 1,891 to 3,977 s each on 16 vCPUs (AMD EPYC, Intel Xeon).", "HSE06 levels in VASP, 4 runs (99 to 102 atoms): 318 to 375 s each on 16 vCPUs (AMD EPYC, Intel Xeon).", "r²SCAN optical spectrum in VASP, 4 runs (99 to 102 atoms): 772 to 1,516 s each on 16 vCPUs (AMD EPYC, Intel Xeon)."]}